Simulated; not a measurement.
{"formula": "V2CSe", "space_group": "P6_3/mmc", "property": "relaxed structure and formation energy", "method": {"name": "r²SCAN", "program": "dft", "known_error": "On magnetic metals in our tests, it missed measured formation enthalpies by 0.08 eV per atom and volumes by 2% on average. Its competing phases and elements may have used any of our builds. Put on one zero, their energies agreed within 0.13 meV per atom in nine of ten, but about one magnetic run in fifty ended in another state."}, "notes": ["A learned potential took the relaxation's first steps, and DFT finished it. No distortion of lower symmetry was looked for, except any that an order of spins or orbitals brings, so the crystal may be unstable against one.", "The hull is built from a list of measured and predicted phases of these elements, in the same method. Most of those were relaxed by a learned potential and then loosely by DFT, which in a few left the potential's cell as it was.", "In our tests the cohesive energies of 22 transition metals missed by 0.4 eV per atom on average, and a compound carries its elements' errors in proportion.", "The states at the Fermi level are averaged over about 0.1 eV.", "The formation energy is relative to bcc V, graphite and trigonal Se.", "Our list of phases has no other structure of this formula, so none was compared."], "caution": "Some of these results are doubtful; see the notes after them.", "values": {"formation_energy_eV_per_atom": -0.65, "energy_above_hull_meV_per_atom": 186, "cohesive_energy_eV_per_atom": 5.52, "band_gap_eV": 0.0, "states_at_fermi_level_per_eV_per_atom": 0.65, "unenhanced_sommerfeld_coefficient_mJ_per_K2_per_mol_of_atoms": 1.53, "density_g_per_cm3": 6.52, "volume_Å3_per_atom": 12.27, "magnetic_order": "antiferromagnetic", "kind_of_order_is_decided_in_this_method": false, "net_moment_μB_per_formula_unit": 0.0, "dimensions_of_bonding": 3, "is_polar": false, "nearest_neighbours_Å": {"V–C": 2.08, "V–Se": 2.59}, "neighbours": {"V": "3 C at 2.08 Å, 3 Se at 2.59 Å and 9 V (3 at 2.66 and 6 at 3.19 Å) [VC₃Se₃ octahedron, angles 76 to 100°]", "C": "6 V at 2.08 Å", "Se": "6 V at 2.59 Å"}, "lowest_mixture_of_other_formulas": [{"formula": "V6C5", "space_group": "P3_112", "share_of_atoms": 0.55, "formation_energy_eV_per_atom": -0.662, "structure_is_from": "the Materials Project"}, {"formula": "V3Se4", "space_group": "C2/m", "share_of_atoms": 0.35, "formation_energy_eV_per_atom": -1.047, "structure_is_from": "the Materials Project"}, {"formula": "VSe", "space_group": "P6_3/mmc", "share_of_atoms": 0.1, "formation_energy_eV_per_atom": -1.059, "structure_is_from": "the Materials Project"}], "energy_above_that_mixture_meV_per_atom": 186}, "structure": {"cell": {"a": 3.191, "c": 11.131}, "sites": [["V", "4f", "1/3", "2/3", 0.586], ["C", "2a", 0, 0, 0], ["Se", "2c", "1/3", "2/3", 0.25]], "relaxed_in": "r²SCAN", "before_relaxation": {"source": "a calculated one from the Alexandria database", "space_group": "P6_3/mmc", "cell": {"a": 3.182, "c": 11.264}, "sites": [["V", "4f", "1/3", "2/3", 0.5866], ["C", "2a", 0, 0, 0], ["Se", "2c", "1/3", "2/3", 0.25]]}}, "notes_on_the_results": {"notes": ["Through its 3 C and 3 Se, V shares a face with 1 V, edges with 9 V, and corners with 9 V (V–C/Se–V 138 to 180°).", "The magnetic order is undecided, since the lowest states are too close to rank with confidence. DFT often gives a metal weak moments that the real one lacks, so this one's may not be real."]}, "run_times": {"relaxation_and_ground_state": ["The learned potential PET-OMat, first guess at the structure, which DFT may not use (8 atoms): 7 s on 4 vCPUs (AMD EPYC).", "r²SCAN single point, 10 runs (8 atoms): from 8 s (98 k-points, spin-polarised) to 36 s (1,280 k-points, spin-polarised) on 4 vCPUs (AMD EPYC), summing to 2.8 min.", "r²SCAN single point, 4 runs (16 atoms, 288 k-points, spin-polarised, light settings): 11 to 14 s each on 16 vCPUs (AMD EPYC), summing to 50 s.", "r²SCAN relaxation, 6 runs (8 atoms, spin-polarised): from 15 s to 18 s (both of those: 576 k-points, 7 steps) on 16 vCPUs (AMD EPYC), summing to 99 s.", "r²SCAN single point with band energies (8 atoms, 1,280 k-points, bands at 204 k-points, spin-polarised): 19 s on 16 vCPUs (AMD EPYC).", "Together these used 56 vCPU-minutes."]}}